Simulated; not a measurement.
{"formula": "NaLi2TaSe4", "space_group": "P-42m", "property": "Bader charges", "method": {"name": "r²SCAN+rVV10, with Bader's analysis of the density", "program": "our DFT code", "known_error": "In our tests on over 100 crystals, our DFT code's and VASP's mean charges of an element differed by 0.01 e in the median, and by about 0.3 e at most, in perchlorates, where our DFT code's match a calculation with all the electrons."}, "notes": ["A Bader charge is not an oxidation state: in a salt it's usually smaller, and in an alloy it also counts how the atoms share the space.", "Our own script averages the atoms' charges, and gives any maximum of the density on a bond between two like atoms of a non-metal or metalloid to those atoms.", "The values leave out spin–orbit coupling.", "The remaining notes are on the crystal's structure and ground state.", "The gap in r²SCAN+rVV10 is typically 20 to 30% too narrow, by our tests."], "values": {"mean_charges_e": {"Na": 0.86, "Li": 0.88, "Ta": 1.78, "Se": -1.1}, "mean_basin_volumes_Å3": {"Na": 11.3, "Li": 3.9, "Ta": 16.3, "Se": 47.5}}, "structure": {"cell": {"a": 6.218, "c": 7.001}, "sites": [["Na", "1a", 0, 0, 0], ["Li", "2f", 0.5, 0, 0.5], ["Ta", "1c", 0, 0, 0.5], ["Se", "4n", 0.2257, 0.2257, 0.307]], "relaxed_in": "r²SCAN+rVV10", "starting_structure": "a calculated one from the Open Quantum Materials Database"}, "ground_state": {"method": "r²SCAN+rVV10", "program": "our DFT code", "energy_above_hull_meV_per_atom": 66, "magnetic_order": "none"}, "notes_on_the_results": {"notes": ["The basins leave out 17% of the cell, where the density is under 0.001 electrons per bohr³."]}, "run_times": {"this_property": ["Our DFT code, r²SCAN+rVV10 single point with Bader charges (8 atoms, 150 k-points): 27 s on 4 vCPUs (Intel Xeon)."]}}